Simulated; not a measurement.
{"formula": "Sr2Pt3Sn4Ge", "space_group": "P-4m2", "property": "optical response and colour of a metal", "method": {"name": "r²SCAN", "program": "dft", "known_error": "In our tests on 21 metals, its reflectance near 633 nm missed the measured one by 4 percentage points in the median, but by 19 to 28 in copper, TiN and AuAl₂, and in an earlier test by 38 in VN."}, "notes": ["The spectrum is that of independent particles, without local fields or spin–orbit coupling. The free electrons' damping isn't calculated, but taken as 0.1 eV. The transitions between bands are smeared by 0.1 eV, and their lifetimes, which would smooth peaks and dips, are left out.", "A reflectance is a flat surface's at normal incidence, and the colour is that of its mirror reflection in daylight. They and ε are means over polarisations. The film is free-standing and has that mean ε, and the sunlight is AM1.5G. The sphere is far smaller than the wavelength, and a value for a range is a mean over photon energy.", "The lowest plasmon is taken as the first energy at which ε₁ rises through zero with an ε₂ under 2, or under 5 if that zero is sharp. The strongest peak of energy loss can lie far higher. Over 8 eV ε₁ often grazes zero, so the plasmon can be many eV wide, and another zero could have counted. Its energy hasn't been tested against measurement."], "values": {"unscreened_plasma_energy_of_free_electrons_eV": 3.96, "least_unscreened_plasma_energy_over_polarisations_eV": 2.28, "polarisation_of_plasmon_and_onset": "across c", "lowest_plasmon_eV": 12.49, "interband_onset_eV": null, "reflectance_percent": {"450 nm": 46, "550 nm": 55, "633 nm": 59, "650 nm": 60}, "permittivity_at_633_nm": {"ε1": -6.5, "ε2": 15}, "interband_ε2": {"0.5 eV": 91, "0.75 eV": 53, "1 eV": 35, "1.25 eV": 31, "1.5 eV": 26, "2 eV": 14, "3 eV": 9.5, "5 eV": 6.8}, "plasmonic_quality_−ε1/ε2_at_633_nm": 0.44, "colour_CIELAB": {"L*": 79, "a*": 0, "b*": 8, "C*": 8}, "sunlight_absorbed_by_an_opaque_piece_percent": 38, "daylight_through_a_10_nm_film_percent": 31, "width_of_hyperbolic_range_eV": 0.0, "absorption_of_a_small_sphere_in_water_um2_per_um3": {"400 to 700 nm": 22, "700 to 1350 nm": 4.9}, "mean_interband_ε2_from_800_to_2500_nm": 43}, "structure": {"cell": {"a": 4.7, "c": 10.738}, "sites": [["Sr", "2g", 0, 0.5, 0.2456], ["Pt", "1a", 0, 0, 0], ["Pt", "2g", 0, 0.5, 0.6225], ["Sn", "1c", 0.5, 0.5, 0.5], ["Sn", "1d", 0, 0, 0.5], ["Sn", "2g", 0, 0.5, 0.8673], ["Ge", "1b", 0.5, 0.5, 0]], "relaxed_in": "r²SCAN", "starting_structure": "a calculated one from the Alexandria database"}, "ground_state": {"method": "r²SCAN", "program": "dft", "energy_above_hull_meV_per_atom": 43, "magnetic_order": "none"}, "notes_on_the_results": {"notes": ["The free electrons' plasma energy is 3.96 eV (4.6 across c and 2.3 along c). The plasmon is given for light polarised across c, where the crystal conducts best. With the transitions between bands, the lowest plasmon lies at 12.49 eV, where that polarisation's ε₁ rises through zero and ε₂, with the free electrons' part, is 0.91.", "For light polarised across c, the ε₂ of the transitions between bands is already over 1 at 0.3 eV, the lowest energy that is looked at, so no onset is given. A clear window, in which it stays under 1 just above the plasmon, is looked for only where the plasmon lies under 5 eV.", "At 633 nm, depending on the polarisation, it reflects 62% across c and 54% along c, a contrast of 7 points by the unrounded values.", "The absorption of a small sphere of it in water has no strong, clear peak between 0.5 and 5 eV, but rises to 68 μm² per μm³ by 5 eV. The sphere's plasmon needs ε₁ near −3.5 and a small ε₂.", "From 2.66 eV to 4.55 eV, ε₁ is negative for one polarisation and positive for another, and that is the widest of several such stretches. But to count as hyperbolic it has to be larger in size than ε₂ in both, and no such range is 0.05 eV wide. Within that stretch it comes nearest at 2.88 eV, where ε is −3.5 + 10i across c and 2.2 + 9.5i along c."]}, "run_times": {"this_property": ["r²SCAN single point with independent-particle optics (10 atoms, 256 k-points, 128-point k-mesh for the optics, 166 bands, k·p interpolation between the k-points): 2.2 min on 4 vCPUs (AMD EPYC)."]}}